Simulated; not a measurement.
{"formula": "Bi3InTe6", "space_group": "R3m", "property": "Seebeck coefficient against doping and temperature", "of": {"carriers": "electrons"}, "method": {"name": "Boltzmann equation at a constant relaxation time, on r²SCAN's bands with spin–orbit coupling and without rVV10", "program": "The DFT code and BoltzTraP2 26.3.1", "known_error": "In our tests on six undoped semimetals at 300 K, it had the wrong sign in four, and missed the measured coefficients by 9 to 177 μV/K. In later tests with the DFT code on ScAs and WSi₂, whose bands overlap by over 1 eV, it had the right signs, and missed their small coefficients by up to 7 μV/K. In our tests on 18 doped crystals with gaps under 1 eV in r²SCAN, it missed 76 measured coefficients by 24 μV/K in the median, and nine in ten by under 100. Our checks add no k-points between the lines that a note describes, so a value can occasionally be off by several times what they show, above all where many bands cross near an edge, as in a supercell."}, "notes": ["The undoped values hang on the gap, and the coefficient above all on the assumption that electrons and holes have the same relaxation time.", "Each mass is that of one parabolic band with as many electrons and the same conductivity or Seebeck coefficient. Those are of the electrons alone, and count the undoped crystal's own among them.", "The values without an axis are for grains of all orientations side by side.", "While one sign of carrier conducts, the coefficient depends on how the relaxation time changes with energy, and not on its length. The second set of values has scattering in proportion to the density of states, which in doped crystals missed measurements by more, nearly always falling short, and sometimes had the wrong sign.", "Doping only moves the Fermi level in the static crystal's bands, which is crude at 10²¹ per cm³. Phonon drag and polarons are left out, and whether the crystal can be so doped or so heated isn't calculated.", "The remaining notes are on the crystal's structure and ground state.", "Without spin–orbit coupling, the gap in r²SCAN+rVV10 of a compound of Pb, Bi or Po can be far wider than the real one, as it is in PbTe and Bi₂Te₃.", "With spin–orbit coupling a gap in r²SCAN+rVV10 is usually too narrow, so it needn't be nearer the real one than the gap without."], "caution": "Some of these results are doubtful; see the notes after them.", "structure": {"cell": {"a": 4.355, "c": 62.169}, "sites": [["Bi", "3a", 0, 0, 0], ["Bi", "3a", 0, 0, 0.1032], ["Bi", "3a", 0, 0, 0.5028], ["In", "3a", 0, 0, 0.6027], ["Te", "3a", 0, 0, 0.1972], ["Te", "3a", 0, 0, 0.3001], ["Te", "3a", 0, 0, 0.4086], ["Te", "3a", 0, 0, 0.6944], ["Te", "3a", 0, 0, 0.8028], ["Te", "3a", 0, 0, 0.9127]], "relaxed_in": "r²SCAN+rVV10", "starting_structure": "a calculated one, made by putting other elements into a structure from the Materials Project or the Crystallography Open Database and relaxing it with the learned potential PET-OMat"}, "values": {"net_doping_per_cm3": [1e+18, 1e+19, 1e+20, 1e+21], "seebeck_coefficient_microvolt_per_K": {"300 K": [-61, -96, -72, -33], "600 K": [-66, -99, -128, -58], "900 K": [-78, -94, -152, -77]}, "seebeck_coefficient_with_scattering_by_density_of_states_microvolt_per_K": {"300 K": [-113, -69, 19, 8], "600 K": [-79, -68, 11, 20], "900 K": [-61, -57, -18, 29]}, "seebeck_coefficient_by_axis_microvolt_per_K": {"a": {"300 K": [-78, -99, -64, -31], "600 K": [-74, -103, -122, -57], "900 K": [-85, -99, -150, -77]}, "c": {"300 K": [null, null, -124, null], "600 K": [24, -58, -174, null], "900 K": [-23, -49, -170, null]}}, "conductivity_over_relaxation_time_1e18_per_ohm_m_s": {"300 K": [0.78, 1.5, 8.3, 41], "600 K": [2.0, 2.3, 7.6, 38], "900 K": [3.9, 4.1, 7.1, 33]}, "conductivity_over_relaxation_time_by_axis_1e18_per_ohm_m_s": {"a": {"300 K": [1.1, 2.2, 11, 55], "600 K": [2.8, 3.2, 10, 50], "900 K": [5.2, 5.4, 9.5, 44]}, "c": {"300 K": [0.2, null, 3.1, null], "600 K": [0.53, 0.53, 2.5, null], "900 K": [1.3, 1.4, 2.4, null]}}, "undoped_seebeck_coefficient_microvolt_per_K": {"300 K": -43, "600 K": -61, "900 K": -76}, "undoped_seebeck_coefficient_with_scattering_by_density_of_states_microvolt_per_K": {"300 K": -112, "600 K": -79, "900 K": -61}, "undoped_seebeck_coefficient_by_axis_microvolt_per_K": {"a": {"300 K": -62, "600 K": -70, "900 K": -83}, "c": {"300 K": null, "600 K": 32, "900 K": -20}}, "undoped_conductivity_over_relaxation_time_1e18_per_ohm_m_s": {"300 K": 0.75, "600 K": 2.0, "900 K": 3.9}, "undoped_conductivity_over_relaxation_time_by_axis_1e18_per_ohm_m_s": {"a": {"300 K": 1.0, "600 K": 2.7, "900 K": 5.2}, "c": {"300 K": 0.22, "600 K": 0.53, "900 K": 1.3}}, "undoped_carriers_of_each_sign_per_cm3": {"300 K": 3.2e+18, "600 K": 1.3e+19, "900 K": 3.8e+19}, "fermi_level_above_the_conduction_band_bottom_eV": {"300 K": [0.01, 0.06, 0.24, 0.46], "600 K": [0.03, 0.05, 0.2, 0.44], "900 K": [0.05, 0.06, 0.15, 0.42]}, "conductivity_mass_in_electron_masses": {"300 K": [0.18, 0.2, 0.34, 0.69], "600 K": [0.26, 0.27, 0.38, 0.75], "900 K": [0.38, 0.39, 0.46, 0.84]}, "seebeck_mass_in_electron_masses": {"300 K": [0.2, 0.19, 0.53, 1.1], "600 K": [0.27, 0.28, 0.54, 0.98], "900 K": [0.47, 0.48, 0.61, 0.9]}, "highest_power_factor_over_relaxation_time_1e10_W_per_m_K2_s": {"300 K": 5.8, "600 K": 17, "900 K": 27}, "doping_at_that_power_factor_per_cm3": {"300 K": 3e+20, "600 K": 3e+20, "900 K": 4e+20}, "seebeck_coefficient_at_that_power_factor_microvolt_per_K": {"300 K": -57, "600 K": -96, "900 K": -121}, "with_a_coefficient_of_at_least_100_microvolt_per_K": {"highest_power_factor_over_relaxation_time_1e10_W_per_m_K2_s": {"300 K": 1.3, "600 K": 17}, "doping_at_that_power_factor_per_cm3": {"300 K": 8e+18, "600 K": 3e+20}, "seebeck_coefficient_at_that_power_factor_microvolt_per_K": {"300 K": -100, "600 K": -101}}, "gap_of_these_bands_eV": 0.02}, "ground_state": {"method": "r²SCAN+rVV10", "program": "dft", "energy_above_hull_meV_per_atom": 11, "magnetic_order": "none"}, "notes_on_the_results": {"notes": ["The undoped crystal's own electrons and holes change the coefficient by 10 μV/K or more up to 10¹⁹ per cm³ at 300 K, up to 10¹⁹ at 600 K and up to 10²⁰ at 900 K, and the second set's often at heavier doping and lower temperature too. Those values hang on the gap, and on giving electrons and holes the same relaxation time. r²SCAN usually makes a gap too narrow. HSE06 gives these bands a gap of 0.03 eV.", "The bands have a gap of 0.02 eV, against a gap of 0.29 eV without spin–orbit coupling. A narrow gap or an overlap can change much with the method, and these results with it.", "The sums count the calculated bands' states within 1.2 eV of the band edges, with BoltzTraP2's limit on the Fermi function's argument (fd._FD_XMAX) set to 60. For the second set, our script finds the mean squared velocity at each energy in bins of 0.005 meV, on up to eight randomly shifted k-meshes.", "BoltzTraP2 interpolated the bands from 894 k-points that symmetry leaves distinct, and misses further points near the edges by about 3 meV. The crystal's lattice planes lie up to 20.7 Å apart, so each k-point near a band edge was put on a line of 16 across the zone, at right angles to those planes. As a check, the sums were repeated with lines of half as many, and with a Fourier series that is smoother from one line to the next, and on a coarser mesh of the interpolated bands, each time with other random shifts. That changes the given tables of Seebeck coefficients and conductivities by 4% or less, with a coefficient's size taken as at least 86 μV/K and at most 500. Any that it changes by over 5%, or doesn't give, is null, as is an axis's coefficient wherever its conductivity is. So is any mass or power factor that rests on one, or itself changes by over 10%, or whose best doping isn't settled.", "The highest power factor is sought among the dopings of 10¹⁷ to 10²¹ per cm³ that give the coefficient the carriers' own sign, and leave the Fermi level within 0.5 eV of the gap. At 300 and 600 K its coefficient is under 100 μV/K in size, so the carriers' own conduction of heat would leave a poor thermoelectric."]}, "run_times": {"this_property": ["r²SCAN single point, 2 runs (10 atoms): 8 s (49 k-points) and 16 s (169 k-points) on 4 vCPUs (Intel Xeon).", "r²SCAN single point with band energies (10 atoms, 100 k-points, bands at 59 k-points): 15 s on 16 vCPUs (AMD EPYC).", "r²SCAN single point with band energies (10 atoms, 100 k-points, bands at 26 k-points): 17 s on 4 vCPUs (Intel Xeon).", "r²SCAN+SOC single point with band energies, 8 runs (10 atoms, 64 k-points): from 43 s (bands at 41 k-points) to 6.9 min (bands at 190 k-points) on 16 vCPUs, summing to 21 min.", "BoltzTraP2, band interpolation and Boltzmann transport, 4 runs (10 atoms, 22 bands): from 68 s (454 irreducible k-points) to 1.7 min (894 irreducible k-points) on 4 vCPUs (AMD EPYC), summing to 5.8 min.", "Together these used 6.0 vCPU-hours."]}}